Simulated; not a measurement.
{"formula": "La3Hf2N6", "space_group": "I4/mmm", "property": "band gap", "method": {"name": "HSE06, without phonons or spin–orbit coupling", "program": "dft", "known_error": "In our tests HSE06 and r²SCAN disagreed on which magnets are half-metals, as on Co₂MnSi and Co₂FeSi, and we have no test of one spin's gap against measurement."}, "notes": ["HSE06 exaggerates a metal's splitting of the spins, and can make a half-metal of one that really has no such gap, or no moments.", "The calculation keeps the crystal's symmetry, so it could miss a gap that needs orbitals or charges to order, or atoms to pair."], "caution": "The crystal's structure or ground state is in some doubt; see the notes after the results.", "values": {"band_gap_eV": 0.0, "gap_of_one_spin_eV": 1.82, "sizes_of_the_largest_moments_within_atomic_spheres_μB": {"N": 0.24}}, "structure": {"cell": {"a": 4.13, "c": 20.652}, "sites": [["La", "2a", 0, 0, 0], ["La", "4e", 0, 0, 0.1852], ["Hf", "4e", 0, 0, 0.3979], ["N", "4e", 0, 0, 0.2992], ["N", "8g", 0, 0.5, 0.0807]], "relaxed_in": "r²SCAN", "starting_structure": "a calculated one from the Alexandria database"}, "ground_state": {"method": "r²SCAN", "program": "dft", "energy_above_hull_meV_per_atom": 81, "band_gap_eV": 0.0, "band_gap_with_spin_orbit_eV": 0.0, "magnetic_order": "ferromagnetic", "kind_of_order_is_decided_in_this_method": false}, "notes_on_the_results": {"notes": ["It is a half-metal in HSE06: the majority spin has a gap of 1.82 eV, with the Fermi level about 0.3 eV above the gap's lower edge.", "In r²SCAN it isn't a half-metal.", "The remaining notes are on the crystal's structure and ground state.", "The magnetic order is undecided, since the lowest states are too close to rank with confidence. DFT often gives a metal weak moments that the real one lacks, so this one's may not be real."]}, "run_times": {"this_property": ["HSE06 single point with band energies (11 atoms, 147 k-points, bands at 7 k-points, spin-polarised): 2.9 min on 16 vCPUs (Intel Xeon)."]}}